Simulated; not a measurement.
{"property": "core-level binding energies and their shifts (XPS)", "surface": "amorphous SiO₂ with 4.1 OH per nm²", "species": "SiH2(NEt2)2 (bis(diethylamino)silane), adsorbed whole. No atom of it is within bonding distance of the surface. It accepts 1 hydrogen bond.", "structure_from": "r²SCAN+rVV10 in our DFT code relaxed it, after a search with a learned potential. It's the lowest structure found in which the adsorbate stays whole, and its reactions, which may lead lower, weren't searched for. In that functional it lies at -1.17 eV from the clean slab and the free adsorbate.", "series": ["Core levels after adsorption of the disubstituted silanes, SiH2X2, on amorphous SiO₂ with 4.1 OH per nm², changing the group X", "Core levels after adsorption of SiH2(NEt2)2 on hydroxylated amorphous oxides, changing the oxide", "Core levels after adsorption of SiH2(NEt2)2 on hydroxylated SiO₂, changing its form and face", "Core levels after adsorption of SiH2(NEt2)2 on the metals, nitrides and oxides that meet in selective deposition, changing the surface", "Core levels after adsorption of SiH2(NEt2)2 on amorphous SiO₂, changing how the surface is ended"], "slab": "The slab was cut from a glass that the learned potential PET-MAD-S 1.6 quenched from the melt, and that r²SCAN+rVV10 relaxed to zero stress. Its lower part is held, and the cut bonds there are capped with H or OH. That potential chose which silanols to condense, and annealed the top, and r²SCAN+rVV10 then chose among several forms. Here its cell has 60 O, 30 Si, 34 H, 8 C and 2 N in all, on 1.45 nm², which makes 0.69 of the added species per nm². This is one patch of 1.5 nm² of one glass, whose sites differ from each other and from other patches'. It has strained small rings, and hollows about 5 Å deep. The clean face is metastable, as a rearranged form of a slab of 101 atoms lies about 1.6 eV lower in r²SCAN+rVV10.", "definition": "A binding energy is the energy that takes one electron out of that atom's core shell, with the other electrons relaxed and the nuclei held, as in the main line of an X-ray photoelectron spectrum (XPS). It counts from the clean face's vacuum level, with the substrate's own lines held where they are on the clean face, as spectra are aligned in practice. A measured spectrum counts from the sample's Fermi level, and so lies several eV lower, so it's the distances between the lines here, the substrate's included, that compare with one. A shift is this line less the other, so that a positive one is a higher binding energy. Its initial-state part is the change in the depth of the shell's Kohn–Sham level without a hole, and its final-state part is the rest, which is negative where the hole is better screened. Satellites, multiplets and vibrations are left out.", "method": "Plane-wave PAW DFT in VASP 6.6.1, in r²SCAN, HSE06 and PBEsol, all on that one structure, with a cutoff of 450 eV, real-space projectors, Gaussian smearing of 0.05 eV, the Γ point, and the Coulomb kernel cut off across the vacuum. The PAW files are O, Si_GW, H, C and N_GW. Each energy is the difference of two self-consistent total energies, with and without the hole (ΔSCF). The hole is spherical and has no spin, and the rest of the core is frozen. The runs have no spin. The electron leaves the slab. Our own classical correction turns the thin slab, with a hole in every cell, into a thick solid with one hole. It treats the hole as a charge in a layered dielectric (after Komsa and Pasquarello, Phys. Rev. Lett. 110, 095505, 2013), whose permittivity is the slab's own answer to a field in r²SCAN. With a hole the bands' fillings are held, with few or no empty bands, so VASP's warnings of too few bands and of their order are expected. The energy is minimised until a step gains under 3 meV, or for at most 16 steps (twice, if those still gain over 30), in PBEsol from the ground state's orbitals, and then in each other functional from the last one's. That aims at the state which grows out of the ground state, though where the hole pulls an empty level down, electrons can drift into it. Charges are Bader's, from critic2, and count the hole's own. They're only a rough guide to a shift, since a hole makes its atom's basin swell, and the border between two atoms of one element moves easily. So a species' gain of Bader electrons overstates what the hole draws from the slab, most of all where its atom is bonded to the surface. A bond here is a distance within about 0.4 Å of the sum of two covalent radii.", "scale": "The calculation gives only differences, so each functional is made to match one measured line of each element, which no shift depends on: Si 2p3/2 at 107.1 eV in SiH4 gas (our estimate from the 107.3 eV that Ozaki et al., 2016 give for Si 2p, which we take for the doublet's centre); N 1s at 405.52 eV in NH3 gas (as given by Jana and Herbert, 2023); C 1s at 290.84 eV in CH4 gas (as given by Wang and Chong, 2025); O 1s at 539.9 eV in H2O gas (as given by Ozaki et al., 2016).", "known_errors": "Our lab check was on OH, water and small molecules on oxides, half of them on TiO₂. r²SCAN missed 14 measured shifts between two lines of one element in one sample by 0.30 eV on average, or 11% of their mean size (HSE06 by 0.31 eV and PBEsol by 0.29 eV), and by 1.1 at most, and had the right sign in 14 of the 14 of 0.2 eV or more. It missed 4 distances between lines of unlike elements by 0.34 eV on average, or 0.16% (HSE06 by 0.26 eV and PBEsol by 0.53 eV), and by 0.5 at most. That met our own marks. It had no case like this one, with such a species on this sort of substrate, so these values' errors may be larger. On the molecules by which we chose the PAW files, r²SCAN's shifts differed on average from those of all-electron PySCF, whose whole core relaxes, by 0.18 eV for Si (7%; 6 molecules; 0.11 eV in the final-state part alone), 0.04 eV for N (1%; 8 molecules; 0.02 eV in the final-state part alone), 0.05 eV for C (1%; 10 molecules; 0.03 eV in the final-state part alone) and 0.03 eV for O (2%; 8 molecules; 0.05 eV in the final-state part alone). In tests on a few insulators and semiconductors, a line moved by 0.03 eV on average and 0.16 at most with the holes twice as far apart, at the same coverage (21 holes, in PBEsol); by 0.03 eV on average and 0.10 at most with a thicker slab (9 holes, in PBEsol); by 0.01 eV on average and 0.08 at most with a finer k-mesh (15 holes, in PBEsol); by 0.03 eV on average and 0.13 at most with a cutoff of 600 eV and exact projectors (9 holes, in r²SCAN). Between our thin slabs of one compound, the distance of the substrate's own lines from each other varies by up to about 0.4 eV (0.7 in SrTiO₃). No shift of a surface species from a free molecule was checked against measurements, and such a one also has the error of the face's vacuum level. The lines are for this coverage, and include the field of the species in the other cells. In three PBEsol tests outside metals, a quarter of the coverage moved a line by 0.14 to 0.37 eV, or 14 to 27% of the species' change to the vacuum level. A line also depends on its structure: bonds 0.02 Å shorter moved one molecule's Hf 4f by 0.22 eV.", "substrate": {"about": "Its own lines are of a hole on one atom near the clean slab's middle, which is only 5 Å under its outermost atoms, moved by their initial-state shifts to the mean of that element's atoms there.", "binding_energy_eV": {"Si 2p3/2": {"r²SCAN": 108.86, "HSE06": 108.91, "PBEsol": 108.59}, "O 1s": {"r²SCAN": 538.2, "HSE06": 538.17, "PBEsol": 538.16}}, "standard_deviation_of_those_atoms'_levels_in_r²SCAN_eV": {"Si": 0.18, "O": 0.16}, "electronic_permittivity_in_the_slab's_middle_in_r²SCAN": 2.3, "change_of_the_vacuum_level_from_the_clean_face's_in_r²SCAN_eV": -0.28}, "lines": [{"line": "Si 2p3/2", "atom": "Si1", "which_is": "Si in SiH2(NEt2)2 (which has no bond to the surface), bonded to 2 H and 2 N", "atoms_like_it_with_itself": 1, "bond_lengths_ang": {"H": [1.47, 1.5], "N": [1.7, 1.74]}, "height_over_the_clean_face's_outermost_heavy_atom_ang": -0.4, "binding_energy_eV": {"r²SCAN": 106.3, "HSE06": 106.35, "PBEsol": 106.21}, "shifts": [{"from": "the substrate's own line", "eV": {"r²SCAN": -2.55, "HSE06": -2.56, "PBEsol": -2.38}, "initial-state_part_in_r²SCAN_eV": -2.03, "final-state_part_in_r²SCAN_eV": -0.52}, {"from": "free SiH2(NEt2)2's Si bonded to 2 H and 2 N", "eV": {"r²SCAN": 0.19, "HSE06": 0.19, "PBEsol": 0.15}, "initial-state_part_in_r²SCAN_eV": 0.97, "final-state_part_in_r²SCAN_eV": -0.78}], "in_r²SCAN": {"bader_charge_without_and_with_the_hole_e": [2.86, 2.4], "species'_gain_of_bader_electrons_with_the_hole": 0.09, "correction_for_the_hole's_images_already_included_eV": 2.35}}, {"line": "N 1s", "atom": "N2", "which_is": "N in SiH2(NEt2)2 (which has no bond to the surface), bonded to 2 C and Si", "atoms_like_it_with_itself": 1, "bond_lengths_ang": {"C": [1.46, 1.47], "Si": [1.7]}, "height_over_the_clean_face's_outermost_heavy_atom_ang": 0.0, "binding_energy_eV": {"r²SCAN": 403.51, "HSE06": 403.52, "PBEsol": 403.61}, "shifts": [{"from": "free SiH2(NEt2)2's N bonded to 2 C and Si", "eV": {"r²SCAN": -0.02, "HSE06": -0.04, "PBEsol": -0.08}, "initial-state_part_in_r²SCAN_eV": 0.7, "final-state_part_in_r²SCAN_eV": -0.72}], "in_r²SCAN": {"bader_charge_without_and_with_the_hole_e": [-1.58, -1.34], "species'_gain_of_bader_electrons_with_the_hole": 0.08, "correction_for_the_hole's_images_already_included_eV": 2.37}}, {"line": "N 1s", "atom": "N3", "which_is": "N in SiH2(NEt2)2 (which has no bond to the surface), bonded to 2 C and Si", "atoms_like_it_with_itself": 1, "bond_lengths_ang": {"C": [1.48, 1.48], "Si": [1.74]}, "hydrogen_bonds": ["accepted from O, 1.80 Å from the H"], "height_over_the_clean_face's_outermost_heavy_atom_ang": 0.7, "binding_energy_eV": {"r²SCAN": 403.89, "HSE06": 403.92, "PBEsol": 404.03}, "shifts": [{"from": "free SiH2(NEt2)2's N bonded to 2 C and Si", "eV": {"r²SCAN": 0.34, "HSE06": 0.34, "PBEsol": 0.31}, "initial-state_part_in_r²SCAN_eV": 1.1, "final-state_part_in_r²SCAN_eV": -0.76}], "in_r²SCAN": {"bader_charge_without_and_with_the_hole_e": [-1.52, -1.34], "species'_gain_of_bader_electrons_with_the_hole": 0.1, "correction_for_the_hole's_images_already_included_eV": 2.44}}, {"line": "C 1s", "atom": "C4", "which_is": "C in SiH2(NEt2)2 (which has no bond to the surface), bonded to 2 H, N and C", "atoms_like_it_with_itself": 4, "bond_lengths_ang": {"H": [1.1, 1.1], "N": [1.46], "C": [1.52]}, "height_over_the_clean_face's_outermost_heavy_atom_ang": 0.6, "binding_energy_eV": {"r²SCAN": 291.02, "HSE06": 291.04, "PBEsol": 290.97}, "shifts": [{"from": "free SiH2(NEt2)2's C bonded to 2 H, N and C", "eV": {"r²SCAN": -0.15, "HSE06": -0.16, "PBEsol": -0.21}, "initial-state_part_in_r²SCAN_eV": 0.56, "final-state_part_in_r²SCAN_eV": -0.71}], "in_r²SCAN": {"bader_charge_without_and_with_the_hole_e": [0.42, -0.74], "species'_gain_of_bader_electrons_with_the_hole": 0.06, "range_of_the_like_atoms'_initial-state_shifts_from_this_one_eV": [-0.33, 0.12], "correction_for_the_hole's_images_already_included_eV": 2.41}}, {"line": "C 1s", "atom": "C5", "which_is": "C in SiH2(NEt2)2 (which has no bond to the surface), bonded to 3 H and C", "atoms_like_it_with_itself": 4, "bond_lengths_ang": {"H": [1.09, 1.09, 1.09], "C": [1.52]}, "height_over_the_clean_face's_outermost_heavy_atom_ang": 1.7, "binding_energy_eV": {"r²SCAN": 290.11, "HSE06": 290.11, "PBEsol": 290.09}, "shifts": [{"from": "free SiH2(NEt2)2's C bonded to 3 H and C", "eV": {"r²SCAN": -0.09, "HSE06": -0.1, "PBEsol": -0.13}, "initial-state_part_in_r²SCAN_eV": 0.43, "final-state_part_in_r²SCAN_eV": -0.52}], "in_r²SCAN": {"bader_charge_without_and_with_the_hole_e": [0.01, -1.1], "species'_gain_of_bader_electrons_with_the_hole": 0.05, "range_of_the_like_atoms'_initial-state_shifts_from_this_one_eV": [-0.33, 0.18], "correction_for_the_hole's_images_already_included_eV": 2.5}}], "agreement_of_the_functionals": {"shifts_whose_sign_they_agree_on": 4, "shifts_whose_sign_they_disagree_on": 0, "other_shifts_within_0.1_eV_of_zero_in_one_or_more": 2, "their_mean_span": "0.07 eV, or 13% of the shifts' mean size"}, "clean_face's_top_atoms'_binding_energies_in_r²SCAN_eV": ["Si bonded to 4 O, 1.7 Å deep: 108.88"], "structure": {"about": "In Å, with z along the outward normal. The atoms with lines are numbered, and the rest of the species and the slab's nearest atoms follow.", "cell_ang": [[12.048, 0.0, 0.0], [-0.184, 12.041, 0.0], [0.0, 0.0, 25.0]], "atoms": ["Si1 0.00 0.00 0.00", "N2 1.08 1.25 0.40", "N3 -0.54 -1.19 1.15", "C4 0.64 2.50 1.02", "C5 1.57 3.01 2.11", "H -1.30 0.63 -0.40", "H 0.60 -0.79 -1.09", "C 2.46 1.22 -0.11", "C 2.71 2.19 -1.25", "H 1.75 2.25 2.86", "H 2.53 3.33 1.70", "H 1.11 3.88 2.60", "H -0.36 2.33 1.44", "H 0.53 3.28 0.25", "H 3.16 1.41 0.71", "H 2.67 0.20 -0.44", "H 2.57 3.23 -0.95", "H 2.04 1.98 -2.09", "H 3.73 2.09 -1.61", "C -0.42 -0.28 3.50", "C -1.29 -0.71 2.33", "C 0.36 -2.33 1.41", "C -0.37 -3.56 1.91", "H 0.30 0.48 3.19", "H 0.12 -1.12 3.93", "H -1.05 0.15 4.29", "H -1.99 -1.49 2.65", "H -1.92 0.13 2.00", "H 0.86 -2.56 0.46", "H 1.15 -2.05 2.11", "H -0.79 -3.41 2.91", "H -1.19 -3.84 1.24", "H 0.33 -4.40 1.97", "H -2.33 1.78 0.00", "H -2.04 -1.76 0.32", "H 5.43 12.89 0.29", "O -2.97 2.50 0.11", "O -0.25 11.10 -3.56", "O -0.05 4.31 -2.03", "O -0.52 13.75 -3.10", "O 5.75 15.25 -2.56", "O 4.94 11.93 -2.23", "O -2.99 -1.99 0.15", "O 5.24 11.94 0.42", "O 4.02 9.94 -0.77", "O 2.55 7.84 -0.80", "O 0.75 8.77 -2.48", "O 4.91 16.65 -0.38", "O -1.86 4.92 -0.33", "Si 6.04 15.69 -1.01", "O 0.28 6.64 -0.86", "O 2.12 4.17 -4.16", "O 6.14 14.36 -0.08", "Si 5.22 11.02 -0.88", "Si 1.36 7.42 -1.80", "Si -0.19 9.47 -3.61", "Si -0.84 5.60 -1.39"]}, "run_times": ["the ground state of a slab in VASP, in PBEsol and then r²SCAN and then HSE06, with its answer to a field (134 atoms): 1,584 s on 16 vCPUs (AMD EPYC).", "a core hole of a slab in VASP, in PBEsol and then r²SCAN and then HSE06, 5 runs (134 atoms): 523 to 1,090 s each on 16 vCPUs (AMD EPYC, Intel Xeon)."]}